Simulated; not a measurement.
{"formula": "C7H9ClN4O4S", "space_group": "P-1", "property": "band gap under pressure", "method": {"name": "r²SCAN+rVV10, from cells of slightly less and more volume with the shape and atoms relaxed, at 0 K", "program": "dft", "known_error": "In our tests of r²SCAN on nine mostly stiff crystals without moments, the gap's dE/d ln V was on average 1.0 eV from the measured one and its dE/dP 7 meV per GPa, though a soft crystal's error per GPa can be many times that."}, "notes": ["Its molecules, chains or layers are only weakly bound to one another, so the modulus, and any slope per GPa, is rough.", "The remaining notes are on the crystal's structure and ground state.", "In a crystal of molecules, the gap in r²SCAN+rVV10 was typically 35 to 45% narrower than by G₀W₀ in our tests."], "caution": "Some of these results are doubtful; see the notes after them.", "structure": {"cell": {"a": 7.476, "b": 8.55, "c": 8.852, "alpha": 104.44, "beta": 100.24, "gamma": 101.06}, "sites": [["C", "2i", 0.1297, 0.4902, 0.2661], ["C", "2i", 0.1488, 0.3621, 0.143], ["C", "2i", 0.1857, 0.796, 0.3937], ["C", "2i", 0.194, 0.6546, 0.2685], ["C", "2i", 0.2306, 0.3989, 0.0223], ["C", "2i", 0.2899, 0.5635, 0.0274], ["C", "2i", 0.3372, 0.2307, 0.495], ["H", "2i", 0.0668, 0.4647, 0.3611], ["H", "2i", 0.1015, 0.2335, 0.1404], ["H", "2i", 0.1148, 0.7737, 0.4865], ["H", "2i", 0.1929, 0.0641, 0.5917], ["H", "2i", 0.2474, 0.3026, 0.9242], ["H", "2i", 0.3123, 0.8054, 0.1477], ["H", "2i", 0.352, 0.6046, 0.9383], ["H", "2i", 0.4336, 0.1352, 0.2996], ["H", "2i", 0.4971, 0.3534, 0.3779], ["O", "2i", 0.0866, 0.9714, 0.7486], ["O", "2i", 0.2156, 0.9802, 0.016], ["O", "2i", 0.2698, 0.7841, 0.7978], ["O", "2i", 0.4131, 0.0716, 0.8561], ["N", "2i", 0.2567, 0.075, 0.5002], ["N", "2i", 0.2642, 0.9416, 0.3882], ["N", "2i", 0.2691, 0.6842, 0.147], ["N", "2i", 0.4274, 0.2398, 0.3807], ["S", "2i", 0.3129, 0.3963, 0.6327], ["Cl", "2i", 0.2475, 0.9516, 0.8563]], "relaxed_in": "r²SCAN+rVV10", "starting_structure": "a measured one from the Crystallography Open Database"}, "values": {"gap_slope_with_pressure_meV_per_GPa": null, "gap_slope_with_log_volume_eV": null, "least_direct_gap_slope_with_log_volume_eV": -0.91, "hydrostatic_bulk_modulus_GPa": 16.1}, "ground_state": {"method": "r²SCAN+rVV10", "program": "dft", "energy_above_hull_meV_per_atom": 526, "band_gap_eV": 2.05, "magnetic_order": "none"}, "notes_on_the_results": {"notes": ["With 2% less and more volume (steps of 0.02 in ln V), and the shape and atoms relaxed, the pressure changes by +0.35 and −0.30 GPa, which is a bulk modulus of 16.1 GPa. Each 1% of volume changes a by 0.77%, b by 0.11% and c by 0.14%, and the angles too.", "The r²SCAN+rVV10 gap changes by +3 meV when squeezed and by −16 meV when stretched. Those make no single slope. The squeezed side alone gives a dE/d ln V of −0.16 eV and the stretched side −0.79, and neither counts as a result.", "The least direct gap changes by +18 meV when squeezed and by −18 meV when stretched, so its dE/d ln V is −0.91 eV and its dE/dP is 56.2 meV per GPa.", "A slope of under 1 eV in the volume is within the method's error, so even its sign is unsure."]}, "run_times": {"this_property": ["r²SCAN+rVV10 relaxation in a fixed cell, 11 runs (52 atoms, 96 k-points): from 29 s (1 step) to 2.6 min (10 steps) on 16 vCPUs (Intel Xeon), summing to 20 min.", "r²SCAN+rVV10 single point with band energies, 3 runs (52 atoms): from 11 s (3×3×3 k-mesh, bands at 53 k-points) to 19 s (18 k-points, bands at 61 k-points) on 16 vCPUs, summing to 49 s.", "Together these used 5.5 vCPU-hours."]}}